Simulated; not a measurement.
{"film": "amorphous InGaZnO₄ of low density (4.75 g/cm³)", "defect": "an oxygen vacancy", "method": "Plane-wave PAW DFT in VASP 6.6.1, with the potentials In_d, Ga_d_GW, Zn, O and H, at 450 eV, in a periodic amorphous cell of about 72 metal atoms, made self-consistent at the one k-point (¼, ¼, ¼). Each run begins with a rough one in PBEsol, which in a charged cell gives a BRMIX warning, as it starts from neutral atoms. Every run is a single point at a structure that r²SCAN relaxed in our DFT code, in a cell that a learned potential had quenched. A defect's structure is a minimum from a search about one site. It needn't be the lowest there, nor its charge the stable one. The cell has one defect for about 100 O, and a uniform background cancels any charge. Its O are matched to the perfect film's by the least movement, which also names any vacant site, and a distance from the defect is from the nearest of that site and its H. The O K edge is the absorption of X-rays by one O's 1s electron, in the dipole approximation, as the mean of three polarisations. The cell is made self-consistent, without spin, with a whole 1s electron or half of one taken from that O and from the cell, in the meta-GGA r²SCAN or LAK. With that density held, the empty levels are found at four special k-points. A line's energy is its level, plus the cost in total energy of the whole hole in the same functional, plus one constant for each method, which puts crystalline ZnO's highest peak at 537.6 eV, the median of seven published spectra, which span 1.1 eV. Lines are Gaussians, 1 eV wide at half height, and there are no vibrations or excitations of a second electron. Everything is for 528 to 548 eV. The edge is where the cross-section first reaches 0.25 Mb, the mean energy is weighted by it, and a peak is a maximum that stands out by 3% of the highest. An initial-state shift is the depth of r²SCAN's 1s level with no hole, less the mean in the perfect cell. For that, the levels of the half of the atoms that lie furthest from the defect are aligned with the perfect cell's. The O is the hydroxyl's, or at a vacancy the one within 4 Å whose level the vacancy changes most, up or down. It's compared with the O at the same site of the perfect film. A film's spectrum would be the mean over all its O. In, Ga and Zn count as bonded to O within 2.65, 2.35 and 2.5 Å, and to H within 2.45, 2.2 and 2.25, and H to O within 1.3.", "film's_making": "The film is modelled by 8 cubic, periodic and stoichiometric cells of 168 atoms, with no surface and no hydrogen of their own. A learned potential cooled each from a melt, at 10 K/ps from 1,900 to 700 K, in a swollen box that it then released, which left it less dense, with wider voids. r²SCAN relaxed the cells to zero pressure, though a cube keeps a shear stress of about 1 GPa, and aged them: it put a vacancy (neutral, and +2) or a proton at each O, or a hydride beside each metal atom, relaxed, undid that and relaxed again, and kept any form that was over 0.04 eV lower with no O–O or metal–metal bond. A wider search can still find lower ones. A sputtered or ALD film isn't made so, and its structure may differ.", "known_errors": "At three sites in r²SCAN with a whole hole, a 3×3×3 mesh in place of the four k-points changed the cross-section by 1% on average, and moved the edge and peaks by at most 0.1 eV, though a faint peak can come or go. No larger cell was tried, and no second code has repeated a spectrum.", "lab_check": "Six measured peaks of crystalline β-Ga₂O₃, In₂O₃ and Mg(OH)₂ were compared with our nearest ones. On the scale that we had fixed beforehand, from the highest peaks of ZnO and MgO, r²SCAN's with a whole hole were 1.0 eV off on average, or 30% of the peaks' spacing, which misses our bar of 15%. That matched different peaks of MgO, so after seeing the spectra we set the scale here on ZnO alone. On it the miss is 0.5 eV (15%) with a whole hole in either functional, which is no fresh test. Half a hole does as well on the oxides, but gives no separate first peak in the hydroxide. The heights weren't checked, and we found no measured spectrum of a film like these or of a defect.", "series": "O K edges: oxygen vacancies in amorphous InGaZnO₄ of low density (4.75 g/cm³)", "cell": {"name": "cell 3, site 133", "atoms_with_no_defect": "In24 Ga24 Zn24 O96", "side_Å": 13.65, "film's_density_g/cm³": 4.75}, "charge": "0", "metals_about_the_vacant_site_in_the_perfect_film": "Ga2Zn", "atoms_within_4_Å_of_the_defect_or_described_below,_by_their_numbers_in_this_cell,_xyz_in_Å": "the vacant site: 0.00 0.00 0.00; Zn 62: 0.98 -0.55 -0.73; Ga 40: 0.30 1.07 1.18; Ga 33: -1.05 -1.25 0.57; O 107: -1.25 2.02 1.28; O 154: 0.26 -1.72 -2.11; O 129: 0.09 -2.68 0.88; O 153: -2.32 -1.48 -0.78; O 161: 0.71 0.16 2.80; O 158: 2.79 -0.13 -0.85; O 72: -1.96 -0.71 2.08; O 132: 1.77 2.20 0.86; Ga 37: -1.56 -2.09 -2.34; In 12: -3.08 1.10 2.00; In 2: 3.61 1.18 0.55", "O": "atom 72", "is": "the most changed O within 4 Å", "neighbours_(and_how_many_O_each_metal_has)": "Ga at 1.84 Å (3 O), In at 2.12 Å (5 O), In at 2.13 Å (6 O)", "from_the_defect_Å": 2.94, "in_the_perfect_film": "Ga at 1.84 Å (4 O), In at 2.12 Å (5 O), In at 2.13 Å (6 O)", "moved_from_there_Å": 0.04, "initial-state_shift_in_r²SCAN_eV": 0.02, "of_which_the_change_from_the_perfect_film_eV": 0.16, "absorption_in_the_perfect_film": {"cross-section_in_Mb_at_every_0.5_eV_from_528_eV": {"r²SCAN, whole hole": "0.00 0.00 0.00 0.00 0.00 0.01 0.03 0.10 0.23 0.44 0.72 0.99 1.05 0.93 0.85 0.83 0.84 0.84 0.82 0.82 0.86 0.79 0.64 0.54 0.49 0.46 0.45 0.42 0.39 0.36 0.35 0.35 0.32 0.30 0.30 0.29 0.29 0.29 0.30 0.29 0.30", "r²SCAN, half a hole": "0.00 0.00 0.00 0.00 0.01 0.03 0.07 0.13 0.23 0.37 0.59 0.85 0.93 0.85 0.87 0.95 0.96 0.95 0.97 1.08 1.15 1.04 0.87 0.76 0.70 0.66 0.59 0.55 0.51 0.47 0.45 0.40 0.38 0.37 0.37 0.34 0.33 0.33 0.33 0.34 0.36", "LAK, whole hole": "0.00 0.00 0.00 0.00 0.00 0.01 0.04 0.11 0.25 0.47 0.73 0.93 0.98 0.91 0.88 0.86 0.84 0.81 0.77 0.79 0.79 0.72 0.62 0.54 0.49 0.46 0.44 0.42 0.40 0.37 0.35 0.33 0.29 0.28 0.28 0.28 0.28 0.28 0.28 0.29 0.30"}, "peaks_in_eV_(and_Mb)": {"r²SCAN, whole hole": "533.8 (1.06), 538.0 (0.86)", "r²SCAN, half a hole": "533.9 (0.94), 538.0 (1.15)", "LAK, whole hole": "533.9 (0.98), 537.8 (0.80)"}, "edge_eV": {"r²SCAN, whole hole": 532.07, "r²SCAN, half a hole": 532.09, "LAK, whole hole": 532.01}, "mean_energy_eV": {"r²SCAN, whole hole": 538.26, "r²SCAN, half a hole": 538.62, "LAK, whole hole": 538.21}}, "absorption_with_the_defect": {"cross-section_in_Mb_at_every_0.5_eV_from_528_eV": {"r²SCAN, whole hole": "0.00 0.00 0.00 0.00 0.00 0.01 0.05 0.17 0.42 0.67 0.83 0.88 0.89 0.75 0.59 0.66 0.84 0.92 0.82 0.68 0.70 0.72 0.61 0.52 0.51 0.53 0.51 0.45 0.41 0.39 0.37 0.38 0.37 0.35 0.36 0.36 0.34 0.33 0.33 0.31 0.30", "r²SCAN, half a hole": "0.00 0.00 0.00 0.00 0.01 0.04 0.10 0.22 0.41 0.64 0.78 0.89 0.95 0.75 0.61 0.72 0.90 1.03 0.98 0.90 0.94 0.92 0.78 0.68 0.70 0.71 0.63 0.54 0.51 0.49 0.47 0.44 0.42 0.44 0.44 0.40 0.38 0.39 0.37 0.36 0.37", "LAK, whole hole": "0.00 0.00 0.00 0.00 0.00 0.01 0.06 0.19 0.43 0.66 0.79 0.83 0.87 0.73 0.64 0.74 0.85 0.84 0.73 0.65 0.68 0.69 0.59 0.52 0.50 0.51 0.49 0.44 0.41 0.39 0.38 0.36 0.34 0.33 0.34 0.34 0.32 0.32 0.31 0.30 0.31"}, "peaks_in_eV_(and_Mb)": {"r²SCAN, whole hole": "533.8 (0.90), 536.4 (0.92), 538.3 (0.73)", "r²SCAN, half a hole": "533.9 (0.96), 536.6 (1.03), 538.2 (0.95), 540.3 (0.72)", "LAK, whole hole": "533.9 (0.87), 536.2 (0.86), 538.3 (0.70)"}, "edge_eV": {"r²SCAN, whole hole": 531.68, "r²SCAN, half a hole": 531.59, "LAK, whole hole": 531.63}, "mean_energy_eV": {"r²SCAN, whole hole": 538.42, "r²SCAN, half a hole": 538.64, "LAK, whole hole": 538.36}}, "change_from_the_perfect_film_eV": {"edge": {"r²SCAN, whole hole": -0.38, "r²SCAN, half a hole": -0.5, "LAK, whole hole": -0.38}, "mean energy": {"r²SCAN, whole hole": 0.16, "r²SCAN, half a hole": 0.02, "LAK, whole hole": 0.15}}, "run_times": ["r²SCAN ground state, with core levels and field gradients, in VASP, 2 runs (167 to 168 atoms): 677 to 928 s each on 16 vCPUs (Intel Xeon).", "r²SCAN single point with a core hole, and its absorption at that density, in VASP, 2 runs (167 to 168 atoms): 2,903 to 3,138 s each on 16 vCPUs (AMD EPYC).", "r²SCAN single point with half a core hole, and its absorption at that density, in VASP, 2 runs (167 to 168 atoms): 2,533 to 2,741 s each on 16 vCPUs (AMD EPYC).", "LAK single point with a core hole, and its absorption at that density, in VASP, 2 runs (167 to 168 atoms): 2,773 to 4,469 s each on 16 vCPUs (AMD EPYC, Intel Xeon).", "LAK ground state, with core levels and field gradients, in VASP, 2 runs (167 to 168 atoms): 839 to 1,272 s each on 16 vCPUs (Intel Xeon)."]}